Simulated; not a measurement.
{"formula": "Cs2WBr2Cl4", "space_group": "I4/mmm", "property": "orbital make-up of the electronic states", "method": {"name": "r²SCAN+U+rVV10 (U = 3 eV on W), with Löwdin's projections of the states", "program": "our DFT code", "known_error": "In our tests on eleven compounds of Cr to Ni, VASP's U, which acts on other orbitals than our DFT code's, gave the d states 1 to 9 points more of the valence edge, in one made the lowest empty state another band's, and moved the d states' centre up by up to 0.4 eV and the anion's p down by up to 0.6 in the five where those were compared, while another choice of orbitals often changes a share by 10 to 60% of itself."}, "notes": ["Our DFT code projects the states on free atoms' orbitals, made orthogonal by Löwdin's method, and our own script averages over energy, so counts and shares are approximate.", "A shell's centre is the mean energy of the middle 80% of its filled states, over all its element's atoms, and its marks are the means around their 10% and 90% points. Its count includes its share of the bonds, so a formally empty shell has one too.", "Energies are from the valence-band top, and states are counted down to −17 eV. A shell may have gaps between its marks, so its centre is a mean and needn't be a level. Weight in a distant band can pull a mark far out, and the centre too.", "The U lowers the filled states of the shell that it acts on and raises the empty ones, so these figures depend on its size.", "The shares of the highest filled and the lowest empty state are means over any states that are degenerate with them. Those within 0.3 eV can differ, since a flatter band nearby can outweigh that state.", "The rest of the states lies in shells that aren't named, such as most elements' outer s, or in no orbital, as between the atoms. Most metals' empty p shells aren't projected on, so their neighbours' counts and shares take in part of that weight.", "The empty d shell of Cs isn't projected on, so the other atoms' shares take in part of that weight.", "These states are calculated without spin–orbit coupling, which would split Br 4p, Cs 5p and W 5d.", "The remaining notes are on the crystal's structure and ground state.", "The magnetic orders were compared without spin–orbit coupling, which is strong on W, and can change which is lowest.", "r²SCAN+U+rVV10 can choose the wrong magnetic order, or give one to a crystal that really has none."], "caution": "The crystal's structure or ground state is in some doubt; see the notes after the results.", "values": {"filled_shells": {"Cs 5p": {"electrons_per_atom": 6.0, "centre_eV": -6.78, "lower_mark_eV": -6.9, "upper_mark_eV": -6.4}, "W 5d": {"electrons_per_atom": 4.2, "centre_eV": null, "lower_mark_eV": null, "upper_mark_eV": -0.1}, "Br 4p": {"electrons_per_atom": 5.5, "centre_eV": -1.56, "lower_mark_eV": -3.4, "upper_mark_eV": -0.6}, "Cl 3p": {"electrons_per_atom": 5.5, "centre_eV": -2.6, "lower_mark_eV": -4.4, "upper_mark_eV": -1.2}}, "shares_within_0.3_eV_of_the_valence_band_top_percent": {"W 5d": 39, "Br 4p": 37, "Cl 3p": 21, "the rest": 3}, "shares_within_0.3_eV_of_the_conduction_band_bottom_percent": {"W 5d": 74, "Cl 3p": 22, "the rest": 4}, "shares_of_the_highest_filled_state_percent": {"Br 4p": 43, "W 5d": 36, "Cl 3p": 19, "the rest": 2}, "shares_of_the_lowest_empty_state_percent": {"W 5d": 75, "Cl 3p": 20, "the rest": 6}}, "structure": {"cell": {"a": 7.325, "c": 10.472}, "sites": [["Cs", "4d", 0, 0.5, 0.25], ["W", "2a", 0, 0, 0], ["Br", "4e", 0, 0, 0.2475], ["Cl", "8h", 0.2304, 0.2304, 0]], "relaxed_in": "r²SCAN+U+rVV10 (U = 3 eV on W)", "starting_structure": "a calculated one from the Alexandria database"}, "ground_state": {"method": "r²SCAN+U+rVV10", "program": "our DFT code", "energy_above_hull_meV_per_atom": 0, "magnetic_order": "antiferromagnetic"}, "notes_on_the_results": {"notes": ["Part of W 5d lies far down, among the s bands, which pull its lower mark down to −8.1 eV, and can pull its centre too, which comes out at −3.27 eV, so neither is given as a value.", "The highest energy at which Cs 5p holds most of the states is −6.62 eV, and the next band begins 1.50 eV above that.", "The remaining notes are on the crystal's structure and ground state.", "The electrons with a U may settle in several states, and this is the lowest that a search found in this cell.", "The gap in r²SCAN+U+rVV10 may be too narrow, but a U on Mo or W can also open a gap in a crystal that is really a metal."]}, "run_times": {"this_property": ["Our DFT code, r²SCAN+U+rVV10 single point with density of states (18 atoms, 48 k-points, 384-point k-mesh for the density of states, spin-polarised): 71 s on 16 vCPUs (Intel Xeon)."]}}